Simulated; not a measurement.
{"material": "amorphous Al₂Be₂O₅ on monolayer MoS₂", "family": "amorphous insulators on monolayer channels", "design": {"channel": "MoS2", "host": "Al", "guest": "Be", "share": 0.5, "nitrogen": 0}, "what": "one periodic stack of amorphous Al₂Be₂O₅ and monolayer MoS₂, with two interfaces", "formula": "Al32Be32Mo12H8O84S24", "method": "A stack is periodic, with one perfect trigonal prismatic sheet of 12 formula units between the two faces of a film of the insulator. The film was melted and quenched alone by the learned potential PET-MAD, with every mass set to 25 u, and four hydrogens on each face, which extra anions balance (two H₂O in an oxide). Restraints kept it within 21 Å, the anions apart, and each hydrogen on an anion near its face. That potential, with D3's dispersion, laid the sheet on the film and set the stack's height. Then r²SCAN+rVV10 relaxed its atoms for up to about eight steps at Γ, and r²SCAN at one other k-point lined up the sheet and the film's middle by the potentials at their atoms. The insulator's edges are medians over 6 cells of the glass alone, which PET-MAD quenched and r²SCAN relaxed. They are from PBE0 with 1/ε∞ of exact exchange, in one snapshot of PET-MAD's zero-point and 300 K vibrations. The sheet is cut from the 2H crystal, as r²SCAN+rVV10 relaxes that. Its edges are the free sheet's in HSE06, each moved as spin–orbit coupling moves r²SCAN's. The code is our DFT code, but for the crystal, the spin–orbit shifts and the glass's ε∞, which are VASP's.", "check_against_measurements": {"summary": "This method failed its check, against 20 barriers for holes by photoemission on MoS₂ and WS₂ of one or more layers. A change of insulator was 1.31 eV off (root mean square), where 0.5 was allowed and predicting no change gives 1.28. The values were 1.0 eV off, and the worst, one each of TiO₂ and ZnO, 2.5 eV. Three changes of channel on silica were 0.95 eV off, against 0.57. Six conduction edges by internal photoemission were from 0.4 eV too low to 1.4 eV too high. These figures are from before hydrogen was tethered to the anions in the melt. The channel's gap, which the barrier for electrons subtracts, is unchecked, as are the density, the permittivity and the bonds.", "properties": {}}, "caveats": ["The barriers rest on the dipoles of the film's faces, which the potential and the assumed amount of hydrogen set, and the standard errors leave that out. The potential feels no long-range field, and nothing keeps a film unpolarised. So a stack's barriers are for the film's middle, between faces whose own can differ by 2 eV. An insulator that is grown on a sheet may meet it quite differently, and its screening of the sheet's gap isn't included.", "A stack has a gap if r²SCAN gives it over 0.3 eV at its one k-point. The others are averaged in, and the mean is unsound if they are the majority.", "By our own rule, a cell is partly crystallised if its cations' strongest Bragg peak is over half a perfect crystal's. Glassy ones have 0.15 to 0.4 of it, and some lie between.", "The hybrid's gaps of these glasses can miss those of real films by about 2 eV either way. Silica's is 9.9 eV against a measured 8.9 (Afanas'ev and Stesmans, 2000).", "The quick quench leaves defects in some films, such as molecules of water, or silicon with under four anions."], "against_photoemission": "This very pair wasn't compared. In the check's Al₂O₃ on monolayer MoS₂, the insulator's conduction edge over the channel's valence edge is 0.31 eV above one group's measured value, and the barrier for holes is 0.61 eV below one group's measured value. In the check's Al₂O₃ on multilayer MoS₂, the barrier for holes is within 0.1 eV of the median of 2 series of measurements (whose values span 0.0 eV). In the check's Al₀.₅₇Hf₀.₄₃O₁.₇₂ on multilayer MoS₂, the barrier for holes is 0.18 eV below one group's measured value. In the check's Al₀.₇₁Hf₀.₂₉O₁.₆₅ on multilayer MoS₂, the barrier for holes is 0.25 eV below one group's measured value. This design may miss by another amount.", "this_stack": {"electron_barrier_ev": 2.205, "hole_barrier_ev": 3.381, "r2scan_gap_at_one_k_point_ev": 2.119}, "mean_of_all_stacks": {"electron_barrier_ev": 2.913, "hole_barrier_ev": 2.667, "percent_with_a_gap": 100.0}, "partly_crystallised": false, "strongest_bragg_peak_of_the_cations": 0.214, "closest_pair_across_without_hydrogen": {"atoms": "S–O", "angstrom": 2.85}, "hydrogens_on_no_anion": 0, "oxygens_with_two_or_more_hydrogens": 2, "quench_ps": 15.0, "structure_from_learned_potential": {"lattice_angstrom": [[11.0, 0.0, 0.0], [-5.5, 9.526, 0.0], [0.0, 0.0, 25.446]], "sites_fractional": [["Mo", 0.1873, 0.674, 0.0629], ["S", 0.8533, 0.3403, 0.0014], ["S", 0.8542, 0.3413, 0.1236], ["Mo", 0.3526, 0.0067, 0.0632], ["S", 0.0213, 0.6751, 0.0017], ["S", 0.02, 0.6745, 0.1234], ["Mo", 0.186, 0.1738, 0.0629], ["S", 0.8535, 0.8411, 0.0013], ["S", 0.8527, 0.8405, 0.1235], ["Mo", 0.353, 0.5072, 0.0629], ["S", 0.0201, 0.1742, 0.0015], ["S", 0.0195, 0.1742, 0.1238], ["Mo", 0.5186, 0.8398, 0.0628], ["S", 0.1874, 0.5081, 0.0017], ["S", 0.187, 0.5074, 0.1241], ["Mo", 0.5188, 0.3399, 0.0629], ["S", 0.1868, 0.0078, 0.0017], ["S", 0.1852, 0.0074, 0.1239], ["Mo", 0.6863, 0.6745, 0.0621], ["S", 0.3526, 0.3401, 0.0019], ["S", 0.3523, 0.3405, 0.124], ["Mo", 0.853, 0.0073, 0.0625], ["S", 0.5187, 0.6738, 0.0015], ["S", 0.52, 0.6739, 0.1238], ["Mo", 0.6865, 0.1744, 0.0629], ["S", 0.3531, 0.841, 0.0018], ["S", 0.353, 0.8403, 0.1241], ["Mo", 0.8543, 0.5074, 0.062], ["S", 0.52, 0.174, 0.003], ["S", 0.5198, 0.1744, 0.1244], ["Mo", 0.0197, 0.8411, 0.0626], ["S", 0.6858, 0.5064, 0.0012], ["S", 0.6879, 0.5082, 0.1224], ["Mo", 0.0207, 0.3411, 0.0626], ["S", 0.6851, 0.0069, 0.0018], ["S", 0.6859, 0.0077, 0.123], ["O", 0.3516, 0.307, 0.7172], ["Be", 0.0784, 0.5752, 0.453], ["Al", 0.15, 0.9848, 0.5279], ["O", 0.5895, 0.2265, 0.8085], ["O", 0.0796, 0.2886, 0.541], ["Be", 0.1477, 0.9078, 0.795], ["Al", 0.812, 0.0783, 0.6694], ["Al", 0.7018, 0.6328, 0.7397], ["Al", 0.4524, 0.0973, 0.5628], ["O", 0.8858, 0.7309, 0.7422], ["O", 0.2779, 0.8469, 0.3325], ["O", 0.7658, 0.5728, 0.342], ["Al", 0.3196, 0.8638, 0.7412], ["O", 0.401, 0.0021, 0.7854], ["O", 0.0694, 0.3214, 0.3563], ["O", 0.0231, 0.9952, 0.5654], ["O", 0.7626, 0.1749, 0.89], ["Al", 0.396, 0.1199, 0.835], ["O", 0.0891, 0.2372, 0.7392], ["O", 0.783, 0.4821, 0.6047], ["O", 0.8141, 0.7654, 0.6053], ["O", 0.2705, 0.5857, 0.3326], ["O", 0.3801, 0.2639, 0.4003], ["O", 0.4403, 0.245, 0.5351], ["Al", 0.977, 0.6301, 0.7527], ["O", 0.6501, 0.9825, 0.4513], ["Al", 0.6291, 0.3806, 0.6468], ["Be", 0.1933, 0.6837, 0.3507], ["O", 0.6207, 0.7337, 0.7478], ["O", 0.119, 0.728, 0.6148], ["Be", 0.5467, 0.2635, 0.4939], ["Al", 0.7014, 0.3775, 0.7752], ["O", 0.8129, 0.0947, 0.3383], ["O", 0.4743, 0.8145, 0.3845], ["O", 0.4264, 0.7892, 0.7409], ["Al", 0.9363, 0.6321, 0.3717], ["O", 0.6289, 0.6223, 0.4956], ["O", 0.903, 0.2605, 0.6806], ["O", 0.562, 0.133, 0.5049], ["Be", 0.0403, 0.5878, 0.6432], ["O", 0.7106, 0.3474, 0.7049], ["Al", 0.9666, 0.9075, 0.7154], ["Al", 0.9361, 0.453, 0.2828], ["Al", 0.4474, 0.771, 0.5651], ["O", 0.1048, 0.9975, 0.761], ["Al", 0.8357, 0.9865, 0.2902], ["O", 0.5864, 0.4897, 0.2331], ["O", 0.0218, 0.474, 0.5994], ["Al", 0.5008, 0.0143, 0.6497], ["O", 0.6637, 0.0216, 0.7917], ["O", 0.3279, 0.9286, 0.6763], ["Al", 0.7173, 0.1539, 0.4764], ["O", 0.7564, 0.2584, 0.4181], ["O", 0.4581, 0.7432, 0.4945], ["Al", 0.4168, 0.1683, 0.3514], ["Al", 0.202, 0.1821, 0.7571], ["O", 0.1899, 0.1342, 0.4918], ["O", 0.6555, 0.398, 0.4681], ["Al", 0.4544, 0.5814, 0.4856], ["O", 0.1737, 0.3544, 0.6469], ["Be", 0.112, 0.363, 0.4126], ["Al", 0.431, 0.3946, 0.7803], ["Be", 0.9881, 0.1604, 0.3484], ["O", 0.6307, 0.0006, 0.6842], ["Be", 0.864, 0.3749, 0.6949], ["O", 0.727, 0.9195, 0.2378], ["Be", 0.1573, 0.8443, 0.4272], ["O", 0.3284, 0.2297, 0.8109], ["Be", 0.7942, 0.3984, 0.4494], ["O", 0.7687, 0.8949, 0.5253], ["O", 0.0298, 0.59, 0.3276], ["Be", 0.7465, 0.7756, 0.4888], ["Be", 0.3056, 0.3926, 0.682], ["O", 0.1687, 0.7047, 0.4157], ["Al", 0.4346, 0.648, 0.3615], ["Al", 0.718, 0.1804, 0.3552], ["Al", 0.5448, 0.5908, 0.6382], ["Al", 0.169, 0.4179, 0.3013], ["O", 0.2821, 0.3419, 0.2878], ["Be", 0.4273, 0.9152, 0.355], ["O", 0.775, 0.338, 0.3159], ["O", 0.8377, 0.9619, 0.7106], ["Be", 0.1958, 0.8911, 0.6333], ["Al", 0.6406, 0.906, 0.743], ["O", 0.0601, 0.9119, 0.658], ["Al", 0.9291, 0.0806, 0.5481], ["O", 0.8798, 0.1366, 0.4876], ["O", 0.0213, 0.1054, 0.2914], ["Be", 0.7804, 0.9712, 0.4669], ["O", 0.8055, 0.8347, 0.3279], ["Be", 0.7027, 0.5376, 0.4931], ["O", 0.872, 0.4925, 0.7928], ["O", 0.4512, 0.1285, 0.8992], ["Al", 0.4706, 0.4359, 0.2869], ["Al", 0.2024, 0.1342, 0.4225], ["Be", 0.4288, 0.3646, 0.5569], ["O", 0.0505, 0.4105, 0.2554], ["O", 0.8429, 0.6168, 0.5264], ["O", 0.8542, 0.515, 0.2322], ["O", 0.2549, 0.0022, 0.4056], ["O", 0.8059, 0.8521, 0.4371], ["O", 0.209, 0.9659, 0.8495], ["Be", 0.2016, 0.9341, 0.3452], ["O", 0.3514, 0.4269, 0.5237], ["O", 0.4292, 0.5459, 0.4175], ["Be", 0.1823, 0.1646, 0.2934], ["O", 0.1446, 0.777, 0.7667], ["O", 0.8237, 0.0299, 0.6055], ["O", 0.6572, 0.5562, 0.6776], ["Be", 0.7047, 0.6727, 0.3272], ["O", 0.5303, 0.3299, 0.3168], ["O", 0.0356, 0.0746, 0.3902], ["Be", 0.5683, 0.0802, 0.7934], ["Be", 0.3576, 0.3847, 0.4136], ["O", 0.2079, 0.3139, 0.4372], ["O", 0.3709, 0.5087, 0.7902], ["O", 0.2557, 0.0835, 0.3134], ["O", 0.5438, 0.1852, 0.6244], ["O", 0.0817, 0.8442, 0.4817], ["Be", 0.9819, 0.6847, 0.4918], ["Be", 0.516, 0.8472, 0.4441], ["Be", 0.8075, 0.6311, 0.5862], ["O", 0.4772, 0.9376, 0.5851], ["O", 0.9104, 0.5607, 0.4365], ["O", 0.0628, 0.6119, 0.5166], ["Al", 0.8958, 0.4768, 0.5537], ["O", 0.5253, 0.0837, 0.3529], ["O", 0.0639, 0.4276, 0.4532], ["O", 0.842, 0.3356, 0.5102], ["O", 0.4053, 0.5559, 0.681], ["Be", 0.9776, 0.3119, 0.4954], ["O", 0.9856, 0.5367, 0.6972], ["O", 0.5701, 0.7373, 0.599], ["O", 0.5037, 0.4286, 0.6077], ["Al", 0.1588, 0.4314, 0.5889], ["O", 0.2661, 0.985, 0.5753], ["Be", 0.0572, 0.2923, 0.6921], ["Be", 0.1519, 0.652, 0.5692], ["O", 0.6154, 0.4802, 0.7795], ["O", 0.2775, 0.6187, 0.5752], ["Be", 0.9654, 0.8913, 0.6114], ["Be", 0.6884, 0.4136, 0.3262], ["Be", 0.2076, 0.2891, 0.5004], ["O", 0.5395, 0.6027, 0.3211], ["Al", 0.9184, 0.8952, 0.3839], ["Al", 0.431, 0.6355, 0.7439], ["O", 0.0247, 0.8177, 0.3741], ["Be", 0.7337, 0.8493, 0.5857], ["H", 0.9049, 0.5632, 0.2003], ["H", 0.59, 0.5595, 0.2093], ["H", 0.7265, 0.9729, 0.2081], ["H", 0.7573, 0.5014, 0.2306], ["H", 0.1592, 0.9877, 0.8752], ["H", 0.741, 0.1107, 0.8605], ["H", 0.8054, 0.2656, 0.8733], ["H", 0.551, 0.1643, 0.9013]]}, "structure_after_r2scan": {"lattice_angstrom": [[11.0, 0.0, 0.0], [-5.5, 9.526, 0.0], [0.0, 0.0, 25.446]], "sites_fractional": [["Mo", 0.2412, 0.6803, 0.059], ["S", 0.9079, 0.3472, 0.9971], ["S", 0.9083, 0.3475, 0.1202], ["Mo", 0.4076, 0.0136, 0.0588], ["S", 0.0747, 0.6806, 0.9975], ["S", 0.0737, 0.6799, 0.1204], ["Mo", 0.2405, 0.1798, 0.0583], ["S", 0.9084, 0.8476, 0.997], ["S", 0.9069, 0.847, 0.12], ["Mo", 0.4073, 0.513, 0.0585], ["S", 0.0741, 0.1806, 0.997], ["S", 0.0743, 0.1802, 0.12], ["Mo", 0.5737, 0.847, 0.0586], ["S", 0.2409, 0.514, 0.9973], ["S", 0.2413, 0.5132, 0.1202], ["Mo", 0.5734, 0.3463, 0.0586], ["S", 0.2405, 0.0126, 0.9973], ["S", 0.2408, 0.014, 0.1201], ["Mo", 0.7409, 0.681, 0.0581], ["S", 0.4072, 0.3463, 0.9969], ["S", 0.4063, 0.3458, 0.1197], ["Mo", 0.9078, 0.0137, 0.0584], ["S", 0.5737, 0.6805, 0.997], ["S", 0.5741, 0.68, 0.1198], ["Mo", 0.7418, 0.1814, 0.0589], ["S", 0.4072, 0.8472, 0.9973], ["S", 0.4078, 0.8471, 0.1203], ["Mo", 0.9078, 0.5134, 0.0585], ["S", 0.5758, 0.18, 0.9984], ["S", 0.5743, 0.1807, 0.1204], ["Mo", 0.0739, 0.847, 0.059], ["S", 0.7407, 0.5132, 0.997], ["S", 0.7401, 0.5141, 0.1189], ["Mo", 0.0745, 0.3472, 0.0587], ["S", 0.7406, 0.0141, 0.9972], ["S", 0.7413, 0.0144, 0.1191], ["O", 0.3339, 0.3044, 0.7187], ["Be", 0.0672, 0.5732, 0.4545], ["Al", 0.1378, 0.9849, 0.5297], ["O", 0.5736, 0.2248, 0.8116], ["O", 0.0675, 0.2886, 0.542], ["Be", 0.1317, 0.906, 0.7974], ["Al", 0.7967, 0.075, 0.6701], ["Al", 0.6869, 0.6304, 0.7415], ["Al", 0.4397, 0.096, 0.5644], ["O", 0.871, 0.7289, 0.7438], ["O", 0.2644, 0.8437, 0.3341], ["O", 0.7521, 0.5712, 0.3414], ["Al", 0.3051, 0.8631, 0.7437], ["O", 0.3859, 0.0003, 0.7884], ["O", 0.0582, 0.3193, 0.3565], ["O", 0.0107, 0.9948, 0.5673], ["O", 0.7953, 0.1821, 0.8826], ["Al", 0.3785, 0.12, 0.837], ["O", 0.0694, 0.2333, 0.7417], ["O", 0.7682, 0.4785, 0.6064], ["O", 0.8014, 0.7633, 0.6061], ["O", 0.2584, 0.5835, 0.334], ["O", 0.3666, 0.2599, 0.4004], ["O", 0.4288, 0.244, 0.5366], ["Al", 0.9627, 0.6287, 0.7546], ["O", 0.6378, 0.9809, 0.4522], ["Al", 0.6144, 0.3785, 0.6487], ["Be", 0.182, 0.6818, 0.3528], ["O", 0.6058, 0.7318, 0.7493], ["O", 0.1045, 0.7262, 0.616], ["Be", 0.5326, 0.2602, 0.4946], ["Al", 0.686, 0.3751, 0.778], ["O", 0.8007, 0.0938, 0.3392], ["O", 0.4628, 0.8128, 0.385], ["O", 0.4113, 0.7879, 0.7429], ["Al", 0.9215, 0.6315, 0.3718], ["O", 0.6179, 0.6214, 0.4954], ["O", 0.8866, 0.2576, 0.6819], ["O", 0.5483, 0.1297, 0.506], ["Be", 0.026, 0.5864, 0.6449], ["O", 0.6958, 0.3459, 0.7073], ["Al", 0.9522, 0.9054, 0.7171], ["Al", 0.9263, 0.4509, 0.2849], ["Al", 0.4334, 0.7686, 0.5661], ["O", 0.0898, 0.9955, 0.7628], ["Al", 0.821, 0.9858, 0.2903], ["O", 0.5786, 0.4894, 0.2325], ["O", 0.0073, 0.4719, 0.6012], ["Al", 0.4852, 0.0112, 0.6512], ["O", 0.6496, 0.0206, 0.7926], ["O", 0.3131, 0.9267, 0.6785], ["Al", 0.7043, 0.1521, 0.4775], ["O", 0.743, 0.2562, 0.4189], ["O", 0.4457, 0.7415, 0.4953], ["Al", 0.4045, 0.1675, 0.3505], ["Al", 0.184, 0.1801, 0.7589], ["O", 0.1764, 0.1326, 0.4927], ["O", 0.6423, 0.3952, 0.469], ["Al", 0.443, 0.58, 0.4858], ["O", 0.158, 0.3529, 0.6492], ["Be", 0.1003, 0.3613, 0.4129], ["Al", 0.4146, 0.3924, 0.7818], ["Be", 0.976, 0.1584, 0.3486], ["O", 0.6155, 0.9966, 0.6851], ["Be", 0.8487, 0.3728, 0.6967], ["O", 0.7099, 0.9214, 0.2385], ["Be", 0.1546, 0.8439, 0.4324], ["O", 0.3105, 0.2279, 0.8121], ["Be", 0.7806, 0.3973, 0.4491], ["O", 0.757, 0.8931, 0.5258], ["O", 0.0176, 0.586, 0.3305], ["Be", 0.735, 0.7747, 0.489], ["Be", 0.2915, 0.3913, 0.683], ["O", 0.1605, 0.7048, 0.4189], ["Al", 0.4235, 0.6461, 0.3617], ["Al", 0.7049, 0.1786, 0.3559], ["Al", 0.5312, 0.5895, 0.6398], ["Al", 0.1589, 0.4164, 0.3018], ["O", 0.2704, 0.3392, 0.2878], ["Be", 0.4146, 0.9131, 0.3554], ["O", 0.7628, 0.3364, 0.3167], ["O", 0.8231, 0.9589, 0.7112], ["Be", 0.1822, 0.8899, 0.6351], ["Al", 0.626, 0.9041, 0.7442], ["O", 0.0464, 0.9105, 0.6597], ["Al", 0.9159, 0.0787, 0.549], ["O", 0.8684, 0.135, 0.4882], ["O", 0.0072, 0.1026, 0.2917], ["Be", 0.7687, 0.9701, 0.4673], ["O", 0.7897, 0.8335, 0.328], ["Be", 0.6908, 0.5359, 0.4933], ["O", 0.8569, 0.4917, 0.7947], ["O", 0.4299, 0.146, 0.9023], ["Al", 0.459, 0.4348, 0.2853], ["Al", 0.1891, 0.1305, 0.4233], ["Be", 0.4164, 0.3635, 0.558], ["O", 0.0408, 0.4107, 0.2564], ["O", 0.8289, 0.6122, 0.5279], ["O", 0.8492, 0.5143, 0.233], ["O", 0.2402, 0.9969, 0.4082], ["O", 0.7952, 0.8517, 0.4374], ["O", 0.1934, 0.9637, 0.852], ["Be", 0.1849, 0.9281, 0.3476], ["O", 0.3409, 0.4255, 0.5237], ["O", 0.418, 0.5438, 0.4176], ["Be", 0.1684, 0.1604, 0.2937], ["O", 0.1298, 0.7759, 0.7689], ["O", 0.8093, 0.0278, 0.6061], ["O", 0.6432, 0.5548, 0.6793], ["Be", 0.6911, 0.6713, 0.3263], ["O", 0.5175, 0.3282, 0.3159], ["O", 0.0232, 0.0732, 0.3908], ["Be", 0.5539, 0.0789, 0.7965], ["Be", 0.3456, 0.3821, 0.4138], ["O", 0.1963, 0.3126, 0.4378], ["O", 0.3558, 0.5073, 0.7915], ["O", 0.2408, 0.0791, 0.315], ["O", 0.5293, 0.1828, 0.6264], ["O", 0.0701, 0.8416, 0.4843], ["Be", 0.9686, 0.6817, 0.4932], ["Be", 0.5035, 0.8455, 0.4447], ["Be", 0.7932, 0.6276, 0.5876], ["O", 0.4622, 0.9345, 0.5866], ["O", 0.8967, 0.5606, 0.4369], ["O", 0.0485, 0.6076, 0.5179], ["Al", 0.881, 0.4724, 0.5553], ["O", 0.5121, 0.0821, 0.3531], ["O", 0.0493, 0.4244, 0.4533], ["O", 0.8291, 0.332, 0.5116], ["O", 0.3912, 0.5552, 0.6823], ["Be", 0.965, 0.3102, 0.4963], ["O", 0.972, 0.5347, 0.6991], ["O", 0.5567, 0.735, 0.5997], ["O", 0.4893, 0.4271, 0.6093], ["Al", 0.1436, 0.4291, 0.5908], ["O", 0.2534, 0.9849, 0.5772], ["Be", 0.0407, 0.2903, 0.6943], ["Be", 0.138, 0.6501, 0.5704], ["O", 0.5992, 0.4775, 0.781], ["O", 0.2633, 0.616, 0.5763], ["Be", 0.9519, 0.8902, 0.6131], ["Be", 0.6756, 0.4119, 0.3255], ["Be", 0.196, 0.2882, 0.5009], ["O", 0.5262, 0.6006, 0.3202], ["Al", 0.9053, 0.8939, 0.3832], ["Al", 0.416, 0.6344, 0.7456], ["O", 0.0096, 0.816, 0.3717], ["Be", 0.7204, 0.8468, 0.5862], ["H", 0.8976, 0.549, 0.1998], ["H", 0.5836, 0.5586, 0.2079], ["H", 0.7163, 0.9706, 0.2066], ["H", 0.7527, 0.5003, 0.2295], ["H", 0.1437, 0.9838, 0.8784], ["H", 0.7577, 0.12, 0.8521], ["H", 0.8521, 0.2737, 0.8673], ["H", 0.5306, 0.1988, 0.9048]]}, "definitions": "The barrier for holes is the channel's valence edge less the insulator's, and that for electrons is the insulator's conduction edge less the channel's. By our own rule, the glass's valence edge passes over one filled level for every 20 anions, which in oxides usually puts it 0.2 to 0.7 eV under the highest, and with nitrogen can put it further. Its conduction edge passes over up to as many empty levels that are spread over fewer than ten atoms.", "run_times": ["r²SCAN and HSE06 on the channel in our DFT code, 2 runs (3 to 12 atoms): 8 to 30 s each on 16 vCPUs (AMD EPYC, Intel Xeon).", "melt, quench and vibrations of the glass with PET-MAD, 6 runs (135 atoms): 2,128 to 3,064 s each on 4 vCPUs (AMD EPYC).", "r²SCAN relaxation of the glass in our DFT code, 6 runs (135 atoms): 170 to 282 s each on 16 vCPUs (AMD EPYC, Intel Xeon).", "levels of the glass in our DFT code, once with HSE06 and twice with dielectric-dependent PBE0, 6 runs (135 atoms): 142 to 281 s each on 16 vCPUs (AMD EPYC, Intel Xeon).", "melt and quench of the film with PET-MAD, 16 runs (156 atoms): 2,187 to 2,995 s each on 4 vCPUs (AMD EPYC).", "relaxation of the sheet on the film with PET-MAD and D3, 16 runs (192 atoms): 535 to 878 s each on 4 vCPUs (AMD EPYC).", "r²SCAN+rVV10 relaxation of the stack in our DFT code, 16 runs (192 atoms): 55 to 105 s each on 16 vCPUs (AMD EPYC, Intel Xeon)."]}